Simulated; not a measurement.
{"property": "core-level binding energies and their shifts (XPS)", "surface": "Ge(100)-(2×1), with one OH and one H on each dimer, and every OH on the same side of the row", "species": "MoO2Cl2 (dichlorodioxomolybdenum), adsorbed whole. Its Mo is bonded to 1 O of the surface. It accepts 1 hydrogen bond.", "structure_from": "r²SCAN+rVV10 in our DFT code relaxed it, after a search with a learned potential. It's the lowest structure found in which the adsorbate stays whole, and its reactions, which may lead lower, weren't searched for. In that functional it lies at -1.18 eV from the clean slab and the free adsorbate.", "series": ["Core levels after adsorption of compounds of Mo on Ge(100)-(2×1), with one OH and one H on each dimer, and every OH on the same side of the row, changing the ligands", "Core levels after adsorption of MoO2Cl2 on the hydroxylated (100) faces of Si and Ge, changing the share of Ge", "Core levels after adsorption of MoO2Cl2 on Ge(100), changing how the surface is ended"], "slab": "The slab was cut from the bulk crystal, with 7 atomic layers and an H-capped back. The lowest 2 layers and their H are held. The best arrangements from annealing with the learned potential PET-MAD-S were at most 0.01 eV lower in DFT. Here its cell has 56 Ge, 24 H, 6 O, Mo and 2 Cl in all, on 1.28 nm², which makes 0.78 of the added species per nm².", "definition": "A binding energy is the energy that takes one electron out of that atom's core shell, with the other electrons relaxed and the nuclei held, as in the main line of an X-ray photoelectron spectrum (XPS). It counts from the clean face's vacuum level, with the substrate's own lines held where they are on the clean face, as spectra are aligned in practice. A measured spectrum counts from the sample's Fermi level, and so lies several eV lower, so it's the distances between the lines here, the substrate's included, that compare with one. A shift is this line less the other, so that a positive one is a higher binding energy. Its initial-state part is the change in the depth of the shell's Kohn–Sham level without a hole, and its final-state part is the rest, which is negative where the hole is better screened. Satellites, multiplets and vibrations are left out.", "method": "Plane-wave PAW DFT in VASP 6.6.1, in r²SCAN, HSE06 and PBEsol, all on that one structure, with a cutoff of 450 eV, real-space projectors, Gaussian smearing of 0.05 eV, a shifted 2×2 mesh, and the Coulomb kernel cut off across the vacuum. The PAW files are Ge_d, H, O, Mo_sv and Cl_GW. Each energy is the difference of two self-consistent total energies, with and without the hole (ΔSCF). The hole is spherical and has no spin, and the rest of the core is frozen. The runs have no spin. The electron leaves the slab. Our own classical correction turns the thin slab, with a hole in every cell, into a thick solid with one hole. It treats the hole as a charge in a layered dielectric (after Komsa and Pasquarello, Phys. Rev. Lett. 110, 095505, 2013), whose permittivity is the slab's own answer to a field in r²SCAN. With a hole the bands' fillings are held, with few or no empty bands, so VASP's warnings of too few bands and of their order are expected. The energy is minimised until a step gains under 3 meV, or for at most 16 steps (twice, if those still gain over 30), in PBEsol from the ground state's orbitals, and then in each other functional from the last one's. That aims at the state which grows out of the ground state, though where the hole pulls an empty level down, electrons can drift into it. Ge's 3d shell is in the valence, so a hole in its 3p shell stands in for one in 3d. HSE06 took one point of that mesh, plus r²SCAN's change from there to the whole mesh. Charges are Bader's, from critic2, and count the hole's own. They're only a rough guide to a shift, since a hole makes its atom's basin swell, and the border between two atoms of one element moves easily. So a species' gain of Bader electrons overstates what the hole draws from the slab, most of all where its atom is bonded to the surface. A bond here is a distance within about 0.4 Å of the sum of two covalent radii.", "scale": "", "known_errors": "Our lab check was on bare and ended faces of Si, Ge, diamond and SiC, small organic molecules on Si and Ge, and bare III–V faces. r²SCAN missed 31 measured shifts between two lines of one element in one sample by 0.12 eV on average, or 25% of their mean size (HSE06 by 0.12 eV and PBEsol by 0.14 eV), and by 0.6 at most, and had the right sign in 24 of the 25 of 0.2 eV or more. It missed 6 distances between lines of unlike elements by 0.17 eV on average, or 0.06% (HSE06 by 0.16 eV and PBEsol by 0.24 eV), and by 0.3 at most. In a change of those from one species or surface to another it missed by 0.23 eV, or 25% of the changes' mean size. That met our own marks. It had no case like this one, with such a species on this sort of substrate, so these values' errors may be larger. A transition metal's own line in a compound is less sure: r²SCAN missed 6 measured shifts of Ti, Cr, Fe and Co between gases by 0.45 eV on average, or 18% (HSE06 by 0.30 eV). The scale of Mo is set in a metallic crystal, and carries over to other materials less well. On such scales r²SCAN's binding energies of gases were off from measurements by -0.1 to +0.1 eV for Sn, -1.2 to -0.3 eV for Ti, -1.1 to -0.3 eV for Cr, +0.3 to +0.4 eV for Fe and +0.2 to +0.9 eV for Co (at most 0.3%), and no other element was tested. A distance between such a line and another element's has that error too, and shifts between like compounds should be surer. On the molecules by which we chose the PAW files, r²SCAN's shifts differed on average from those of all-electron PySCF, whose whole core relaxes, by 0.17 eV for Mo (3%; 4 molecules; 0.04 eV in the final-state part alone), 0.09 eV for Cl (3%; 7 molecules; 0.03 eV in the final-state part alone), 0.03 eV for O (2%; 8 molecules; 0.05 eV in the final-state part alone) and 0.04 eV for Ge (1%; 5 molecules; 0.10 eV in the final-state part alone). In tests on a few insulators and semiconductors, a line moved by 0.03 eV on average and 0.16 at most with the holes twice as far apart, at the same coverage (21 holes, in PBEsol); by 0.03 eV on average and 0.10 at most with a thicker slab (9 holes, in PBEsol); by 0.01 eV on average and 0.08 at most with a finer k-mesh (15 holes, in PBEsol); by 0.03 eV on average and 0.13 at most with a cutoff of 600 eV and exact projectors (9 holes, in r²SCAN). No shift of a surface species from a free molecule was checked against measurements, and such a one also has the error of the face's vacuum level. The lines are for this coverage, and include the field of the species in the other cells. In three PBEsol tests outside metals, a quarter of the coverage moved a line by 0.14 to 0.37 eV, or 14 to 27% of the species' change to the vacuum level. A line also depends on its structure: bonds 0.02 Å shorter moved one molecule's Hf 4f by 0.22 eV.", "substrate": {"about": "Its own lines are of a hole on one atom near the clean slab's middle, which is only 6 Å under its outermost atoms, moved by their initial-state shifts to the mean of that element's atoms there.", "binding_energy_eV": {"Ge 3d5/2": {"r²SCAN": 33.84, "HSE06": 33.95, "PBEsol": 33.87}}, "standard_deviation_of_those_atoms'_levels_in_r²SCAN_eV": {"Ge": 0.11}, "electronic_permittivity_in_the_slab's_middle_in_r²SCAN": 14.4, "change_of_the_vacuum_level_from_the_clean_face's_in_r²SCAN_eV": 0.47}, "lines": [{"line": "Mo 3d5/2", "atom": "Mo1", "which_is": "Mo in MoO2Cl2, bonded to 2 O and 2 Cl, and to O of the surface", "atoms_like_it_with_itself": 1, "bond_lengths_ang": {"O": [1.7, 1.7], "Cl": [2.28, 2.33], "surface O": [2.19]}, "height_over_the_clean_face's_outermost_heavy_atom_ang": 0.9, "doubt": "Its energy was slow to settle, probably as electrons drifted into a level that the hole pulls down. So every functional's value may include some or all of that transfer, and a measured line may be split, or lie higher. The functionals differ by over 1 eV, which is far more than usual.", "binding_energy_eV": {"r²SCAN": 236.2, "HSE06": 236.98, "PBEsol": 235.76}, "shifts": [{"from": "free MoO2Cl2's Mo bonded to 2 O and 2 Cl", "eV": {"r²SCAN": -3.42, "HSE06": -3.29, "PBEsol": -3.38}, "initial-state_part_in_r²SCAN_eV": -0.32, "final-state_part_in_r²SCAN_eV": -3.1}], "in_r²SCAN": {"bader_charge_without_and_with_the_hole_e": [2.51, 2.13], "species'_gain_of_bader_electrons_with_the_hole": 0.71, "correction_for_the_hole's_images_already_included_eV": 2.42}}, {"line": "Cl 2p3/2", "atom": "Cl2", "which_is": "Cl in MoO2Cl2, bonded to Mo", "atoms_like_it_with_itself": 2, "bond_lengths_ang": {"Mo": [2.33]}, "height_over_the_clean_face's_outermost_heavy_atom_ang": 1.9, "doubt": "Its energy was slow to settle, probably as electrons drifted into a level that the hole pulls down. So every functional's value may include some or all of that transfer, and a measured line may be split, or lie higher. ", "binding_energy_eV": {"r²SCAN": 203.57, "HSE06": 203.68, "PBEsol": 203.57}, "shifts": [{"from": "free MoO2Cl2's Cl bonded to Mo", "eV": {"r²SCAN": -2.97, "HSE06": -2.91, "PBEsol": -3.0}, "initial-state_part_in_r²SCAN_eV": -1.26, "final-state_part_in_r²SCAN_eV": -1.71}], "in_r²SCAN": {"bader_charge_without_and_with_the_hole_e": [-0.53, 0.09], "species'_gain_of_bader_electrons_with_the_hole": 0.25, "range_of_the_like_atoms'_initial-state_shifts_from_this_one_eV": [0.0, 0.16], "correction_for_the_hole's_images_already_included_eV": 2.84}}, {"line": "O 1s", "atom": "O3", "which_is": "O in MoO2Cl2, bonded to Mo", "atoms_like_it_with_itself": 2, "bond_lengths_ang": {"Mo": [1.7]}, "hydrogen_bonds": ["accepted from O, 1.95 Å from the H"], "height_over_the_clean_face's_outermost_heavy_atom_ang": 1.3, "rerun": "So r²SCAN and HSE06 were run again from r²SCAN's own ground state, which stops sooner, with less of that transfer, and those are the values here. Where a transfer is real, the first value may be the better one. PBEsol's correction for the images takes the new dipole too. At first r²SCAN gave 535.54 eV.", "doubt": "Its energy was slow to settle, probably as electrons drifted into a level that the hole pulls down. So every functional's value may include some or all of that transfer, and a measured line may be split, or lie higher. ", "binding_energy_eV": {"r²SCAN": 535.84, "HSE06": 535.88, "PBEsol": 535.83}, "shifts": [{"from": "free MoO2Cl2's O bonded to Mo", "eV": {"r²SCAN": -2.56, "HSE06": -2.56, "PBEsol": -2.64}, "initial-state_part_in_r²SCAN_eV": -0.64, "final-state_part_in_r²SCAN_eV": -1.92}], "in_r²SCAN": {"bader_charge_without_and_with_the_hole_e": [-0.82, -0.55], "species'_gain_of_bader_electrons_with_the_hole": 0.36, "correction_for_the_hole's_images_already_included_eV": 2.78}}, {"line": "O 1s", "atom": "O4", "which_is": "surface O bonded to H and Ge, and to Mo of the species", "atoms_like_it_with_itself": 1, "bond_lengths_ang": {"H": [0.98], "Ge": [1.87], "species Mo": [2.19]}, "hydrogen_bonds": ["donated to O, 2.00 Å from the H"], "height_over_the_clean_face's_outermost_heavy_atom_ang": -0.1, "binding_energy_eV": {"r²SCAN": 536.77, "HSE06": 536.82, "PBEsol": 536.74}, "in_r²SCAN": {"bader_charge_without_and_with_the_hole_e": [-1.25, -0.86], "correction_for_the_hole's_images_already_included_eV": 2.58}}], "agreement_of_the_functionals": {"shifts_whose_sign_they_agree_on": 3, "shifts_whose_sign_they_disagree_on": 0, "their_mean_span": "0.10 eV, or 3% of the shifts' mean size"}, "clean_face's_top_atoms'_binding_energies_in_r²SCAN_eV": ["O bonded to H and Ge, 0.0 Å deep: 536.06"], "structure": {"about": "In Å, with z along the outward normal. The atoms with lines are numbered, and the rest of the species and the slab's nearest atoms follow.", "cell_ang": [[11.313, 0.0, 0.0], [0.0, 11.313, 0.0], [0.0, 0.0, 24.0]], "atoms": ["Mo1 0.00 0.00 0.00", "Cl2 -1.76 -1.12 1.03", "O3 1.63 -0.26 0.38", "O4 0.06 -1.96 -0.97", "O -0.10 0.63 -1.57", "Cl -0.43 1.89 1.21", "H -0.69 -2.57 -0.80", "Ge 0.79 -2.25 -2.67", "H 3.02 0.91 -0.33", "H -2.80 1.36 -1.06", "O 3.50 1.48 -0.95", "O -2.02 -4.05 -1.01", "Ge 1.75 -0.25 -3.73", "Ge -1.23 2.68 -3.76", "H 0.16 4.21 -1.08", "Ge -3.10 1.73 -2.51", "Ge -1.06 -3.15 -3.97", "Ge 0.26 1.21 -5.08"]}, "run_times": ["the ground state of a slab in VASP, in PBEsol and then r²SCAN, with its answer to a field (89 atoms): 969 s on 16 vCPUs (Intel Xeon).", "the ground state of a slab in VASP, in PBEsol and then r²SCAN and then HSE06 (89 atoms): 3,416 s on 16 vCPUs (Intel Xeon).", "a core hole of a slab in VASP, in PBEsol and then r²SCAN, 4 runs (89 atoms): 723 to 1,111 s each on 16 vCPUs (AMD EPYC, Intel Xeon).", "a core hole of a slab in VASP, in PBEsol and then r²SCAN and then HSE06, 4 runs (89 atoms): 2,109 to 4,297 s each on 16 vCPUs (AMD EPYC).", "a core hole of a slab in VASP, in r²SCAN (89 atoms): 1,303 s on 16 vCPUs (AMD EPYC).", "a core hole of a slab in VASP, in r²SCAN and then HSE06 (89 atoms): 2,700 s on 16 vCPUs (Intel Xeon)."]}